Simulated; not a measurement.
{"formula": "PbTe", "space_group": "P6_3/mmc", "property": "refractive index and optical absorption", "method": {"name": "r²SCAN+rVV10 by independent particles, moved to HSE06's gap, without excitons, local fields, phonons or spin–orbit coupling", "program": "dft", "known_error": "In our test on PbTe, whose gap spin–orbit coupling nearly closes, this method falsely made it a solar cell of 28% efficiency."}, "notes": ["The remaining notes are on the crystal's structure and ground state.", "Without spin–orbit coupling, the gap in r²SCAN+rVV10 of a compound of Pb, Bi or Po can be far wider than the real one, as it is in PbTe and Bi₂Te₃.", "With spin–orbit coupling a gap in r²SCAN+rVV10 is usually too narrow, so it needn't be nearer the real one than the gap without."], "caution": "Some of these results are doubtful; see the notes after them.", "values": {"refractive_index_at_long_wavelengths": 4.22, "electronic_permittivity": 17.8, "refractive_index_at_589_nm": 7.05, "refractive_index_at_589_nm_by_polarisation": {"across c": 6.28, "along c": 8.39}, "birefringence_at_long_wavelengths": 0.502, "birefringence_at_589_nm": 2.115, "abbe_number": null, "onset_of_direct_absorption_at_1_per_μm_eV": 1.4, "onset_above_band_gap_eV": 0.99, "onset_of_direct_absorption_at_10_per_μm_eV": 1.88, "direct_absorption_at_589_nm_per_μm": 62, "efficiency_of_an_ideal_solar_cell_0.5_μm_thick_by_direct_absorption_percent": 6.2}, "measured": ["Measured on PbTe (Fm-3m): electronic permittivity 32.8 (low temperature).", "Measured on PbTe (Fm-3m): electronic permittivity 34.2 (5.6e+16 carriers per cm³, 300 K, p-type).", "Measured on PbTe (Fm-3m): electronic permittivity 32.8.", "Measured on PbTe (rock salt, Fm-3m): refractive index 5.7 (300 K).", "Measured on PbTe (Fm-3m): refractive index 5.8.", "Measured on PbTe (Fm-3m): refractive index 5.73 (extrapolated to infinite wavelength).", "Measured on PbTe (Fm-3m): refractive index 5.5 (at 10600 nm, 298 K).", "Measured on PbTe (Fm-3m): refractive index 5.7 (infrared).", "Measured on PbTe (Fm-3m): refractive index 5.66 (at 10000 nm, 300 K).", "Measured on PbTe (Fm-3m): refractive index 5.64.", "Measured on PbTe (Fm-3m): refractive index 5.76 (at 8266 nm)."], "structure": {"cell": {"a": 4.503, "c": 7.903}, "sites": [["Pb", "2a", 0, 0, 0], ["Te", "2c", "1/3", "2/3", 0.25]], "relaxed_in": "r²SCAN+rVV10", "starting_structure": "a calculated one from the Materials Project"}, "ground_state": {"method": "r²SCAN+rVV10", "program": "dft", "energy_above_hull_meV_per_atom": 44, "magnetic_order": "none"}, "notes_on_the_results": {"notes": ["Spin–orbit coupling takes much of HSE06's gap, so this spectrum, which lacks it, may be far from the real one.", "Every transition is moved up by 0.05 eV, which makes the least direct gap 0.46 eV, as in HSE06. The band gap in HSE06 is 0.41 eV, and without phonons nothing is absorbed between the two.", "The transition across r²SCAN+rVV10's least direct gap, at Γ, is allowed: its Kane energy 2|p|²/m is 1.83 eV, as a mean over polarisations (0.00 across c and 5.5 along c).", "Direct absorption that is under 1 per μm, but can still matter in a thick piece, begins at the least direct gap of 0.46 eV.", "Up to 7 eV, the mean ε₂, smoothed by 0.1 eV, has a peak of 40 at 2.3 eV.", "Light of 589 nm lies above the direct gap, so the index there is the real part of a complex one, which we haven't tested and which can change fast with the wavelength. The mean index doesn't rise from 656 nm to 486, where it is 6.59 and 4.68, so it has no Abbe number.", "Sunlight (AM1.5G) offers 66.9 mA/cm² above the band gap of 0.41 eV, of which a film 500 nm thick on a mirror, with no reflection at its front, absorbs 42.9. With only the radiative loss of a perfect absorber with that gap, a film's efficiency would be 6.2%.", "Spin–orbit coupling, which is left out, leaves little or no band gap, and may move the onsets too. A solar cell's efficiency could be far from this one.", "The onsets share the error of HSE06's gap. In our tests on 27 semiconductors to which it gave under 1 eV, HSE06 missed the measured gap by 0.2 eV on average.", "The remaining notes are on the crystal's structure and ground state.", "The crystal lies 44 meV per atom above another structure of this formula, a measured one (COD 9011358) in space group Fm-3m."]}, "run_times": {"this_property": ["HSE06 single point (4 atoms, 144 k-points): 11 s on 16 vCPUs (AMD EPYC).", "r²SCAN+rVV10 single point with independent-particle optics (4 atoms, 320 k-points, 55 bands, k·p interpolation between the k-points): 26 s on 4 vCPUs (AMD EPYC).", "r²SCAN+rVV10 single point with independent-particle optics (4 atoms, 320 k-points, 1 k-point for the optics, 7 empty bands): 10 s on 4 vCPUs (AMD EPYC).", "Together these used 5.3 vCPU-minutes."]}}